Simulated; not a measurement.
{"subject": "Diffusion of one Mo adatom at an A step (with a square microfacet) of Rh(111)", "series": ["Adatoms at an A step (with a square microfacet) of Rh(111), in which the adatom changes", "Mo adatoms at an A step (with a square microfacet) of metals' close-packed faces, in which the substrate's metal changes"], "substrate": "The cell has Rh₈₀ and one adatom, in 10.69 × 11.02 Å at 90°, and is 24.1 Å high. It was cut from the fcc crystal (a = 3.780 Å in PBEsol), with close-packed rows along x, and its lowest 40 atoms are held. The slab is the vicinal (3 2 2) face, whose straight steps have no kinks and lie only four or five rows apart. The clean slab was relaxed in each semilocal method, also from one random shake, which found nothing lower by over 0.02 eV. No other reconstruction was tried, whatever the real face does.", "method": {"PBEsol": "Plane-wave PAW in the DFT code, with a cutoff of 420 eV (the middle of a smooth one), 3 × 3 k-points centred on Γ, Gaussian smearing of 0.15 eV extrapolated to zero, and a dipole correction. Spin is collinear, with a free moment. Each site and saddle is converged to 0.03 eV/Å on DFT's own forces, and each saddle's DFT curvature along its path is negative or nearly zero, unless a doubt says otherwise. Forces had an SCF tolerance of 1e-6 eV an atom, which is looser than the default. Each energy had the default, and the program's search for lower electronic states. In a magnetic slab that search keeps the order of the slab's moments.", "r²SCAN+rVV10": "Converged in the same way at its own lattice constant (+0.2%), with a cutoff of 450 eV. Its points began at PBEsol's, and it had no search of its own for other sites or paths.", "RPBE": "Converged in the same way at its own lattice constant (+1.9%), with a cutoff of 420 eV. Its points began at PBEsol's, and it had no search of its own for other sites or paths.", "search": "The learned potential PET-MAD-S v1.6.0, corrected to this case's 39 PBEsol points, proposed the structures. From 18 unlike places it found 6 sites and traced 5 paths between sites, and 3 exchanges with one surface atom, of which DFT followed the lowest if it came within about 0.6 eV of the hops. Every energy here is DFT's, but which sites a saddle joins, and the stability of each point in other directions, rest on that corrected potential.", "left_out": "The energies have no zero-point or thermal part, and no spin–orbit coupling. The cell is neutral, and the surface has no defects but those named."}, "known_errors": ["Against 5 measured barriers along steps, r²SCAN+rVV10's median error is 35% (0.27 eV), and against 10 measured Ehrlich–Schwoebel barriers it is 0.15 eV (120% of their mean size), with 0.68 eV the worst. PBEsol's are 39% and 136%, and RPBE's 30% and 98%. Always guessing the median measured value would err by 18% and 0.05 eV (44%), so both miss our marks. It was noticed afterwards that one measured descent probably counts from a trap at the step's brink. Counted so, r²SCAN+rVV10's median error falls to 0.10 eV (85%), which still misses. Real steps have kinks, at which descent can be easier. On flat faces, mostly of metals, r²SCAN+rVV10's barriers have a median error of 26% against 87 measurements, which misses our mark of 20%.", "Against 26 measured adsorption energies of metal atoms, nearly all on metals, r²SCAN+rVV10's median error is 26% (0.53 eV; always guessing the measured median gives 15%), and it binds too strongly in 21. That misses our mark of 10%.", "A harder search from other starts, begun on another potential, was made for 7 random cases of this sort (1 slower one had not ended, and may do worse). It changed none of 27 barriers by over 0.03 eV, and 1 more had a value in only one of the searches. Rearranged structures are only met by chance, and it met one over 0.1 eV below the usual search's lowest in none of those cases.", "In 4 random cases at steps, one more layer with a finer k-mesh and more vacuum changed barriers by a mean of 0.02 eV (4% of their mean size) and at most 0.05 eV, and adsorption energies by a mean of 0.01 eV (1% or less of their mean size) and at most 0.01 eV. It changed one case's Ehrlich–Schwoebel barriers by more, from +0.09 to -0.06 eV by a hop, and from -0.07 to -0.16 by exchange. Wider terraces weren't tried. "], "meanings": "An adsorption energy is from the clean slab and the free atom, and is negative where the atom binds. The terrace's hop runs along the step, between the first and second rows behind the edge's own. A barrier for descending counts from the lowest site at the brink, or from the terrace's if the brink has none. An Ehrlich–Schwoebel barrier is the descent's saddle less that of the terrace's hop. In an exchange the adatom takes the place of an atom of the edge, and pushes it out to the step's foot. Exchange on the terrace and along the foot isn't covered, though on some (100) faces it is the terrace's easier move.", "doubts": ["Some of these results are doubtful; see the notes after them."], "energies_eV": {"barrier for hopping on the terrace": {"PBEsol": 0.455, "r²SCAN+rVV10": 0.438, "RPBE": 0.42}, "barrier for hopping along the step's foot": {"PBEsol": 0.857, "r²SCAN+rVV10": 0.833, "RPBE": 0.797}, "barrier for descending by a hop": {"PBEsol": 1.247, "r²SCAN+rVV10": 1.024, "RPBE": 1.069}, "Ehrlich–Schwoebel barrier, by a hop": {"PBEsol": 0.936, "r²SCAN+rVV10": 0.743, "RPBE": 0.786}, "barrier for descending by exchange": {"PBEsol": 0.28, "r²SCAN+rVV10": 0.248, "RPBE": 0.235}, "Ehrlich–Schwoebel barrier, by exchange": {"PBEsol": -0.031, "r²SCAN+rVV10": -0.032, "RPBE": -0.048}, "energy at the step's foot, from the terrace": {"PBEsol": -1.213, "r²SCAN+rVV10": -1.19, "RPBE": -0.998}, "adsorption energy at the step's foot": {"PBEsol": -6.955, "r²SCAN+rVV10": -5.824, "RPBE": -5.409}, "adsorption energy in the rearranged structure": {"PBEsol": -7.179}}, "agreement_between_methods": ["The barrier for hopping along the step's foot spans 0.060 eV among these 3 methods, or 7% of their mean size.", "The adsorption energy at the step's foot spans 1.546 eV among these 3 methods, or 26% of their mean size.", "Of descent by a hop and descent by exchange, descent by exchange is lower in PBEsol, r²SCAN+rVV10 and RPBE.", "They agree on the sign of each energy that more than one of them gives."], "rates_per_second": {"about": "At 25, 100, 250 and 400 °C, for crossing one copy of that saddle from the site that its barrier counts from, by transition-state theory with no tunnelling or recrossing. Every method takes PBEsol's prefactors, which treat the adatom alone, on a held slab, as a quantum harmonic oscillator. The prefactors haven't been checked against measurements, and an error of 0.1 eV in a barrier changes a rate 49-fold at 25 °C and 5.6-fold at 400 °C.", "hopping on the terrace": {"prefactor": "3.6e12, 3.6e12, 3.6e12, 3.6e12 (from vibrations of 4.3, 4.3 and 7.5 THz at the site, and 5.3 and 7.2 THz across the saddle)", "PBEsol": "7.3e4, 2.6e6, 1.5e8, 1.4e9", "r²SCAN+rVV10": "1.4e5, 4.3e6, 2.2e8, 1.9e9", "RPBE": "2.9e5, 7.6e6, 3.2e8, 2.6e9", "fastest_over_slowest": "3.9, 3, 2.2, 1.8"}, "hopping along the step's foot": {"prefactor": "4.2e12, 4.2e12, 4.1e12, 4.1e12 (from vibrations of 3.9, 4.2 and 6.5 THz at the site, and 3.8 and 6.8 THz across the saddle)", "PBEsol": "1.4e-2, 1.1e1, 2.3e4, 1.6e6", "r²SCAN+rVV10": "3.5e-2, 2.3e1, 3.9e4, 2.4e6", "RPBE": "1.4e-1, 7.2e1, 8.7e4, 4.5e6", "fastest_over_slowest": "10, 6.5, 3.8, 2.8"}, "descending by a hop": {"prefactor": "3.8e12, 3.8e12, 3.7e12, 3.7e12 (from vibrations of 4.2, 4.3 and 7.2 THz at the site, and 5.3 and 6.7 THz across the saddle)", "PBEsol": "3.2e-9, 5.4e-5, 3.6e0, 1.7e3", "r²SCAN+rVV10": "1.9e-5, 5.6e-2, 5.1e2, 8.0e4", "RPBE": "3.2e-6, 1.4e-2, 1.9e2, 3.7e4", "fastest_over_slowest": "5.9e3, 1.0e3, 1.4e2, 47"}, "descending by exchange": {"prefactor": "3.6e12, 3.6e12, 3.6e12, 3.6e12 (assumed to be that for hopping on the terrace, so these rates may be tenfold off or more)", "PBEsol": "6.7e7, 5.9e8, 7.2e9, 2.9e10", "r²SCAN+rVV10": "2.3e8, 1.6e9, 1.5e10, 5.0e10", "RPBE": "3.8e8, 2.4e9, 1.9e10, 6.2e10", "fastest_over_slowest": "5.8, 4.1, 2.7, 2.2"}}, "sites_and_saddles_in_PBEsol": {"terrace site": {"nearest_neighbours_A": "3 Rh at 2.28", "distance_beyond_the_edge's_row_A": -2.99, "height_over_the_edge's_row_A": 1.68, "most_displaced_atom_of_the_slab": "Rh, by 0.17 Å", "adatom's_Bader_charge_e": 0.69, "adatom's_Hirshfeld_moment_muB": 0.0, "change_in_the_work_function_eV": -0.63, "atoms_around_the_adatom_A": "Mo 0.00 0.00 0.00; Rh -1.45 -1.13 -1.36; Rh 0.00 1.34 -1.85; Rh 1.45 -1.13 -1.36; Rh 0.00 -3.31 -1.04; Rh -2.69 1.20 -1.88; Rh 2.69 1.20 -1.88; Rh 0.00 -0.73 -3.69"}, "saddle on the terrace": {"energy_over_the_terrace_site_eV": 0.455, "nearest_neighbours_A": "1 Rh at 2.22, 1 Rh at 2.23, 1 Rh at 2.62", "distance_beyond_the_edge's_row_A": -3.4, "height_over_the_edge's_row_A": 1.67, "most_displaced_atom_of_the_slab": "Rh, by 0.27 Å", "adatom's_Bader_charge_e": 0.68, "adatom's_Hirshfeld_moment_muB": 0.0, "change_in_the_work_function_eV": -0.58, "adatom's_rough_share_of_the_motion_along_the_path": 0.89, "atoms_around_the_adatom_A": "Mo 0.00 0.00 0.00; Rh 0.70 -1.68 -1.28; Rh -0.85 0.97 -1.82; Rh 1.88 0.80 -1.64; Rh -2.06 -1.43 -1.26; Rh -0.75 -1.13 -3.59; Rh 3.30 -1.49 -1.35; Rh 0.57 3.12 -2.26; Rh -0.77 -3.75 -0.96; Rh -3.47 0.81 -1.80"}, "site at the brink": {"energy_over_the_terrace_site_eV": 0.144, "nearest_neighbours_A": "1 Rh at 2.27, 2 Rh at 2.28", "distance_beyond_the_edge's_row_A": -0.68, "height_over_the_edge's_row_A": 1.57, "most_displaced_atom_of_the_slab": "Rh, by 0.24 Å", "adatom's_Bader_charge_e": 0.67, "adatom's_Hirshfeld_moment_muB": 0.0, "change_in_the_work_function_eV": -0.61, "atoms_around_the_adatom_A": "Mo 0.00 0.00 0.00; Rh 0.00 1.39 -1.80; Rh -1.46 -1.16 -1.32; Rh 1.47 -1.16 -1.32; Rh -2.66 1.22 -1.79; Rh 2.67 1.22 -1.79; Rh 0.00 -0.74 -3.57"}, "saddle of the descent by a hop": {"energy_over_the_terrace_site_eV": 1.391, "nearest_neighbours_A": "2 Rh at 2.20", "distance_beyond_the_edge's_row_A": 0.78, "height_over_the_edge's_row_A": 1.55, "most_displaced_atom_of_the_slab": "Rh, by 0.17 Å", "adatom's_Bader_charge_e": 0.6, "adatom's_Hirshfeld_moment_muB": 1.06, "cell's_moment_muB": 0.99, "change_in_the_work_function_eV": -0.67, "adatom's_rough_share_of_the_motion_along_the_path": 0.92, "atoms_around_the_adatom_A": "Mo 0.00 0.00 0.00; Rh 1.47 0.41 -1.58; Rh -1.47 0.42 -1.58; Rh 0.00 2.65 -2.04; Rh -1.34 -1.57 -3.32; Rh 1.34 -1.57 -3.32; Rh 0.00 0.67 -3.86"}, "saddle of the descent by exchange": {"energy_over_the_terrace_site_eV": 0.424, "nearest_neighbours_A": "1 Rh at 2.22, 1 Rh at 2.29, 1 Rh at 2.53, 1 Rh at 2.57", "distance_beyond_the_edge's_row_A": -0.75, "height_over_the_edge's_row_A": 1.33, "most_displaced_atom_of_the_slab": "Rh, by 0.90 Å, with its neighbours 1 Mo at 2.22, 1 Rh at 2.43, 1 Rh at 2.51 Å", "adatom's_Bader_charge_e": 0.71, "adatom's_Hirshfeld_moment_muB": 0.0, "change_in_the_work_function_eV": -0.51, "adatom's_rough_share_of_the_motion_along_the_path": 0.55, "atoms_around_the_adatom_A": "Mo 0.00 0.00 0.00; Rh -0.89 -1.77 -1.00; Rh 0.91 1.35 -1.60; Rh 2.07 -0.99 -1.06; Rh -1.76 1.20 -1.44; Rh 0.87 -0.76 -3.34; Rh -3.26 -0.99 -1.10; Rh -1.78 -0.76 -3.30; Rh -0.45 3.50 -2.01; Rh 3.56 1.23 -1.56; Rh -0.46 1.52 -3.82"}, "site at the step's foot": {"energy_over_the_terrace_site_eV": -1.213, "nearest_neighbours_A": "2 Rh at 2.39, 2 Rh at 2.48, 1 Rh at 2.59", "distance_beyond_the_edge's_row_A": 2.16, "height_over_the_edge's_row_A": -0.11, "most_displaced_atom_of_the_slab": "Rh, by 0.14 Å", "adatom's_Bader_charge_e": 0.79, "adatom's_Hirshfeld_moment_muB": 0.0, "change_in_the_work_function_eV": -0.26, "atoms_around_the_adatom_A": "Mo 0.00 0.00 0.00; Rh 1.39 0.09 -1.95; Rh -1.39 0.09 -1.95; Rh -1.35 2.07 -0.26; Rh 1.35 2.07 -0.26; Rh 0.00 -2.13 -1.48; Rh 0.00 2.38 -2.51; Rh -2.69 -2.17 -1.60; Rh 2.69 -2.17 -1.60"}, "saddle along the step's foot": {"energy_over_the_terrace_site_eV": -0.355, "nearest_neighbours_A": "1 Rh at 2.26, 1 Rh at 2.37, 1 Rh at 2.58, 1 Rh at 2.64", "distance_beyond_the_edge's_row_A": 2.72, "height_over_the_edge's_row_A": -0.32, "most_displaced_atom_of_the_slab": "Rh, by 0.23 Å", "adatom's_Bader_charge_e": 0.75, "adatom's_Hirshfeld_moment_muB": 0.0, "change_in_the_work_function_eV": -0.26, "adatom's_rough_share_of_the_motion_along_the_path": 0.9, "atoms_around_the_adatom_A": "Mo 0.00 0.00 0.00; Rh 0.40 0.80 -2.08; Rh -1.04 -1.59 -1.41; Rh 0.36 2.55 -0.18; Rh 1.69 -1.51 -1.37; Rh -2.29 0.69 -1.81; Rh -2.30 2.71 -0.19; Rh 3.07 0.70 -1.88; Rh -0.97 2.98 -2.42; Rh 0.38 -1.24 -3.78; Rh 0.37 -3.86 -1.04; Rh 3.05 2.71 -0.21"}, "rearranged structure": {"energy_over_the_terrace_site_eV": -1.436, "nearest_neighbours_A": "1 Rh at 2.47, 1 Rh at 2.52, 1 Rh at 2.53, 1 Rh at 2.55, 2 Rh at 2.65, 1 Rh at 2.69, 1 Rh at 2.70", "distance_beyond_the_edge's_row_A": 0.1, "height_over_the_edge's_row_A": -0.05, "most_displaced_atom_of_the_slab": "Rh, by 2.55 Å, with its neighbours 1 Mo at 2.47, 1 Rh at 2.53, 1 Rh at 2.57, 1 Rh at 2.61, 1 Rh at 2.75 Å", "adatom's_Bader_charge_e": 0.87, "adatom's_Hirshfeld_moment_muB": 0.0, "change_in_the_work_function_eV": -0.17, "atoms_around_the_adatom_A": "Mo 0.00 0.00 0.00; Rh 1.27 -2.05 0.52; Rh 1.31 0.35 -2.13; Rh -0.04 -1.93 -1.64; Rh -1.34 0.35 -2.14; Rh -2.64 0.10 0.06; Rh 1.30 2.28 -0.35; Rh 2.69 0.09 0.07; Rh -1.34 2.32 -0.36; Rh 2.69 -1.92 -1.61; Rh -2.70 -1.93 -1.62; Rh -0.01 2.64 -2.62"}}, "clean_surface": {"work_function_eV": {"PBEsol": 5.1, "r²SCAN+rVV10": 5.03, "RPBE": 4.79}, "largest_Hirshfeld_moment_of_an_atom_muB": {"PBEsol": 0.0, "r²SCAN+rVV10": 0.74, "RPBE": 0.0}}, "free_atom": {"moment_muB": {"PBEsol": 6.0, "r²SCAN+rVV10": 6.0, "RPBE": 6.0}}, "notes_on_the_results": {"doubts": ["The search met a structure in which the atom has gone beneath the surface, or displaced or reacted with its atoms, and which is 0.22 eV lower in PBEsol. So any barriers are those of a metastable adatom. In PBEsol that structure is the exchange's end.", "The clean slab is magnetic in r²SCAN+rVV10 (up to 0.74 μB on an atom), but not in PBEsol and RPBE. That magnetism may be an error of the functional, which its values then carry."]}, "run_times": ["r²SCAN+rVV10 relaxation of a bulk metal in the DFT code (1 atoms): 9 s on 8 vCPUs (AMD EPYC).", "r²SCAN+rVV10 relaxation of a clean slab (80 atoms): 2,381 s on 16 vCPUs (AMD EPYC).", "PBEsol relaxation of a bulk metal in the DFT code (1 atoms): 8 s on 8 vCPUs (AMD EPYC).", "PBEsol relaxation of a clean slab, 2 runs (80 atoms): 177 to 420 s each on 16 vCPUs (AMD EPYC).", "search for sites and paths on the learned potential PET-MAD-S v1.6.0 (81 atoms): 281 s on 8 vCPUs (Intel Xeon).", "PBEsol single points that steer the search in the DFT code, 6 runs (81 atoms): 190 to 681 s each on 16 vCPUs (AMD EPYC, AMD EPYC 9755, Intel Xeon, Intel Xeon 6975P-C).", "search for sites and paths on the learned potential PET-MAD-S v1.6.0, corrected to the DFT points so far, 4 runs (81 atoms): 402 to 616 s each on 8 vCPUs (AMD EPYC).", "PBEsol points that settle a minimum, and its search for lower states, in the DFT code, 5 runs (81 atoms): 446 to 851 s each on 16 vCPUs (AMD EPYC, Intel Xeon, Intel Xeon 6975P-C).", "PBEsol points that settle a saddle, and its search for lower states, in the DFT code, 4 runs (81 atoms): 746 to 1,991 s each on 16 vCPUs (Intel Xeon, Intel Xeon 6975P-C).", "PBEsol single point of a clean slab, with the search for lower states, in the DFT code (80 atoms): 501 s on 16 vCPUs (AMD EPYC).", "PBEsol states of a free atom in the DFT code (1 atoms): 10 s on 8 vCPUs (AMD EPYC).", "PBEsol single points for the adatom's vibrations in the DFT code, 6 runs (81 atoms): 168 to 841 s each on 16 vCPUs (AMD EPYC, Intel Xeon, Intel Xeon 6975P-C).", "r²SCAN+rVV10 single point of a clean slab, with the search for lower states, in the DFT code (80 atoms): 631 s on 16 vCPUs (AMD EPYC).", "r²SCAN+rVV10 states of a free atom in the DFT code (1 atoms): 25 s on 8 vCPUs (AMD EPYC).", "r²SCAN+rVV10 points that settle a minimum, and its search for lower states, in the DFT code, 3 runs (81 atoms): 829 to 2,661 s each on 16 vCPUs (AMD EPYC, Intel Xeon).", "r²SCAN+rVV10 points that settle a saddle, and its search for lower states, in the DFT code, 4 runs (81 atoms): 1,858 to 2,806 s each on 16 vCPUs (Intel Xeon).", "RPBE relaxation of a bulk metal in the DFT code (1 atoms): 8 s on 8 vCPUs (AMD EPYC).", "RPBE relaxation of a clean slab, 2 runs (80 atoms): 194 to 525 s each on 16 vCPUs (AMD EPYC).", "RPBE single point of a clean slab, with the search for lower states, in the DFT code (80 atoms): 476 s on 16 vCPUs (AMD EPYC).", "RPBE states of a free atom in the DFT code (1 atoms): 9 s on 8 vCPUs (AMD EPYC).", "RPBE points that settle a minimum, and its search for lower states, in the DFT code, 3 runs (81 atoms): 465 to 626 s each on 16 vCPUs (AMD EPYC).", "RPBE points that settle a saddle, and its search for lower states, in the DFT code, 4 runs (81 atoms): 752 to 1,480 s each on 16 vCPUs (AMD EPYC 9755, Intel Xeon)."]}